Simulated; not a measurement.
{"formula": "NiPt3B2", "space_group": "C2/m", "property": "plasma frequency and Fermi velocity", "method": {"name": "r²SCAN", "program": "The DFT code and BoltzTraP2 26.3.1", "known_error": "In our tests on 28 metals, its plasma frequencies missed the measured ones by 13% in the median and were mostly too high, most of all in the magnets Fe and FeSn, at 1.7 and 2.6 times the measured."}, "notes": ["BoltzTraP2 interpolated the bands from 8861 irreducible k-points. The sums over the Fermi surface are at 300 K, without spin–orbit coupling. The plasma frequency is Drude's, unscreened. All electrons are taken to have one mean free path λ, which isn't calculated. Correlations that make electrons heavier are left out."], "values": {"plasma_frequency_eV": 5.56, "rms_fermi_velocity_1e5_m_per_s": 7.17, "resistivity_times_mean_free_path_1e-16_ohm_m2": 12.0, "lowest_plasma_frequency_eV": 5.36, "highest_plasma_frequency_eV": 5.66, "resistivity_times_mean_free_path_along_best_axis_1e-16_ohm_m2": 11.5, "resistivity_times_mean_free_path_along_worst_axis_1e-16_ohm_m2": 12.7}, "structure": {"cell": {"a": 12.099, "b": 3.434, "c": 7.454, "beta": 110.5}, "sites": [["Ni", "4i", 0.0648, 0, 0.1689], ["Pt", "4i", 0.1685, 0, 0.533], ["Pt", "4i", 0.304, 0, 0.9149], ["Pt", "4i", 0.4499, 0, 0.2958], ["B", "4i", 0.1132, 0, 0.9064], ["B", "4i", 0.3622, 0, 0.6649]], "relaxed_in": "r²SCAN", "starting_structure": "a calculated one from the Alexandria database"}, "ground_state": {"method": "r²SCAN", "program": "dft", "energy_above_hull_meV_per_atom": 11, "magnetic_order": "none"}, "notes_on_the_results": {"notes": ["The plasma frequency is 5.66 eV along b, 5.65 at 3° from c and 5.36 at 3° from the normal to the bc plane, with a root mean square of 5.56. On their own k-mesh, these sums have 0.28 states per eV and atom at the Fermi level.", "The resistivity times λ is 11.5 × 10⁻¹⁶ Ω m² at 7° from the normal to the ab plane, 11.8 along b and 12.7 at 7° from a, with a harmonic mean of 12.0."]}, "run_times": {"this_property": ["r²SCAN single point with band energies, 18 runs (12 atoms, 384 k-points): from 10 s (bands at 144 k-points) to 37 s (bands at 1,011 k-points) on 16 vCPUs, summing to 7.3 min.", "BoltzTraP2, band interpolation and Boltzmann transport, 4 runs (12 atoms, 5 bands): from 6 s (144 irreducible k-points) to 47 s (3,033 irreducible k-points) on 4 vCPUs (Intel Xeon), summing to 69 s.", "BoltzTraP2, band interpolation and Boltzmann transport (12 atoms, 5 bands, 8,861 irreducible k-points): 2.6 min on 32 vCPUs (AMD EPYC).", "Together these used 3.4 vCPU-hours."]}}